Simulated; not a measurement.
{"formula": "ZrPtSi", "space_group": "Pnma", "property": "dilute substitutional solute", "of": {"solute": "As"}, "method": {"name": "r²SCAN supercell, relaxed in a fixed cell and corrected for its strain", "program": "dft", "known_error": "In pure non-magnetic metals, plain r²SCAN missed 22 measured heats of solution by 0.13 eV on average and up to 0.5, 32 changes of volume by 0.6 Å³ and up to 3.8, with transition metals' the worst, and 18 bindings with a vacancy by 0.07 eV and up to 0.2, and all three heats at saturation were 0.3 to 0.7 eV too high; no compound was checked."}, "notes": ["One atom of As took the place of one of Si or Pt or Zr in a supercell of 48 atoms that repeats every 10.1 Å, and the atoms were relaxed in the fixed cell. Each of three unlike sites was calculated.", "The values leave out spin–orbit coupling."], "structure": {"cell": {"a": 6.629, "b": 3.912, "c": 7.567}, "sites": [["Zr", "4c", 0.024, 0.25, 0.1781], ["Pt", "4c", 0.1453, 0.25, 0.5647], ["Si", "4c", 0.2641, 0.25, 0.8785]], "relaxed_in": "r²SCAN", "starting_structure": "a measured one from the Crystallography Open Database"}, "values": {"replaces": "Si", "heat_of_solution_from_its_element_eV": -0.74, "chemical_potential_of_the_replaced_atom_for_that_heat_from_its_element_eV": -1.29, "heat_of_solution_at_saturation_eV": 0.35, "change_of_volume_Å3_per_solute_atom": 2.7}, "ground_state": {"method": "r²SCAN", "program": "dft", "energy_above_hull_meV_per_atom": 0, "magnetic_order": "none"}, "notes_on_the_results": {"notes": ["Its heat of solution on Si is −0.74 eV, counted from black As (space group Cmce, not its usual form), so dissolving it gives off heat. That is for the growth of the host that favours the solute most, with a chemical potential, counted from the element at 0 K, of −1.29 eV for Si, in equilibrium with solid ZrPt from the Materials Project. The heat would be 1.20 eV on Pt and 1.88 eV on Zr, in the growth that favours each. So those differences needn't be site preferences. The As prefers the site of Si to that of Pt by 1.94 eV where the host is grown poorest in Si, the site of Si to that of Pt by 0.66 eV where it is poorest in Pt, and the site of Si to that of Pt by 1.02 eV where it is poorest in Zr. At saturation the heat on Si is 0.35 eV, with chemical potentials, counted from the elements at 0 K, of −0.47 eV for As and −0.66 eV for Si, in equilibrium with solid Pt₂ZrSi from OQMD and solid ZrAs from the Materials Project. That heat depends on how stable solid Pt₂ZrSi really is, for which only a predicted structure was used. The higher the heat at saturation, the less dissolves.", "With the As on Si, relaxing moves the nearest atoms: 4 Pt by 0.08 Å outwards on average; 5 Zr by 0.01 Å outwards on average. The As ends 0.08 Å off the site, and as nearest neighbours has 4 Pt at 2.55 to 2.70 Å and 5 Zr at 2.76 to 2.83 Å. By the cell's stress and the host's bulk modulus, each atom of As would swell the crystal by 2.7 Å³, or 17% of a mean atom's volume. This state has no moments, and no run started with one on the solute.", "On Pt the As would change the volume by +5.3 Å³, ends 0.56 Å off the site, and has 3 Si at 2.39 to 2.68 Å and 4 Zr at 2.70 to 2.84 Å. On Zr it would change the volume by +2.5 Å³, ends 0.63 Å off the site, and has 3 Si at 2.50 to 2.63 Å, 1 Pt at 2.68 Å and 2 Zr at 2.88 Å.", "No site between the atoms was calculated. Each cell was relaxed again after the As had been pushed 0.3 Å off its place, so that no symmetry could hold it. That gained no more than 0.02 eV. A lower form may still have been missed. Zero-point motion and the entropy of vibrations are left out."]}, "run_times": {"this_property": ["Choice of a supercell: 2 s on 16 vCPUs (AMD EPYC).", "r²SCAN single point, 9 runs: from 10 s (12 atoms, 864 k-points) to 2.2 min (48 atoms, 6×6×6 k-mesh) on 16 vCPUs (AMD EPYC), summing to 9.9 min.", "r²SCAN relaxation in a fixed cell, 9 runs (48 atoms, 3×3×3 k-mesh): from 34 s (4 steps) to 70 s (7 steps) on 16 vCPUs (AMD EPYC), summing to 7.3 min.", "Together these used 4.6 vCPU-hours.", "Its runs, timed or not, include those on the perfect crystal, but not any shared ones behind its elements' energies and its competing phases."]}}